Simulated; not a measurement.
{"formula": "Co2O(CO3)2", "space_group": "C2", "property": "band gap", "method": {"name": "HSE06, without phonons or spin–orbit coupling", "program": "dft", "known_error": "In our tests on 44 magnetic insulators of 3d metals, HSE06 missed the measured gap, mostly an edge of absorption, by 0.7 eV on average, and was usually too wide."}, "notes": ["Excitations within a partly filled d shell can absorb light far below this gap.", "Coordinates of k are in the reciprocal axes of the conventional cell.", "The remaining notes are on the crystal's structure and ground state.", "r²SCAN+U can choose the wrong magnetic order, or give one to a crystal that really has none."], "caution": "The crystal's structure or ground state is in some doubt; see the notes after the results.", "structure": {"cell": {"a": 13.144, "b": 8.071, "c": 10.303, "beta": 88.66}, "sites": [["Co", "4c", -0.0045, 0, 0.1671], ["Co", "4c", 0.1573, 0.4956, 0.6069], ["Co", "4c", 0.1922, 0.5301, 0.2779], ["C", "4c", -0.0156, 0.3381, 0.7355], ["C", "4c", 0.1392, 0.813, 0.7328], ["C", "4c", 0.1813, 0.8492, 0.2381], ["O", "2a", 0, -0.0042, 0], ["O", "4c", 0.0369, 0.2089, 0.7565], ["O", "4c", 0.0234, 0.4533, 0.6621], ["O", "4c", 0.1049, 0.3569, 0.2162], ["O", "4c", 0.0419, 0.8053, 0.733], ["O", "4c", 0.1366, 0.9858, 0.2233], ["O", "4c", 0.1514, 0.7147, 0.1813], ["O", "4c", 0.1947, 0.5084, 0.4456], ["O", "4c", 0.1969, 0.7008, 0.6878], ["O", "4c", 0.1762, 0.9471, 0.784], ["O", "4c", 0.2412, 0.333, 0.6881]], "relaxed_in": "r²SCAN+U (U = 2.3 eV on Co)", "starting_structure": "a calculated one from the Materials Project"}, "values": {"band_gap_eV": 3.1, "gap_type": "direct", "valence_top_at": "zone-boundary point k = (0.5, 0.5, 0)", "conduction_bottom_at": "zone-boundary point k = (0.5, 0.5, 0)", "least_direct_gap_eV": 3.1, "sizes_of_the_largest_moments_within_atomic_spheres_μB": {"Co": 2.83, "O": 0.1}}, "ground_state": {"method": "r²SCAN+U", "program": "dft", "energy_above_hull_meV_per_atom": 152, "band_gap_eV": 1.7, "magnetic_order": "antiferromagnetic"}, "notes_on_the_results": {"notes": ["The conduction bands are as low at the zone-boundary point k = (0.5, 0.5, 0.5), to within 0.01 eV.", "The remaining notes are on the crystal's structure and ground state.", "The crystal's relaxation moved far from the starting structure."]}, "run_times": {"this_property": ["HSE06 single point with band energies (33 atoms, 18 k-points, bands at 4 k-points, spin-polarised): 3.9 min on 16 vCPUs (Intel Xeon)."]}}